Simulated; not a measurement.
{"formula": "Sc5CrRu6", "space_group": "Immm", "property": "magnetic moments under pressure", "method": {"name": "r²SCAN, from cells of slightly less and more volume with the shape and atoms relaxed, at 0 K", "program": "dft", "known_error": "In our tests of r²SCAN on three strongly magnetic metals, the net moment's fall with pressure was within 12% of the measured one in two of them, but three times too small in YFe₂, and in 29 crystals whose d ln m/d ln V was 1 or more, another meta-GGA found no magnetic order in half, and typically differed by a factor of two in the rest."}, "notes": ["The remaining notes are on the crystal's structure and ground state.", "r²SCAN puts the magnetic metals Cr, Fe and Co too low in energy beside many of their compounds, so one that has been made can seem unstable, most of all where that element is among its competing phases.", "r²SCAN can give a metal moments that are too large, or that the real one lacks, and can choose the wrong order."], "values": {"log_moment_slope_with_log_volume": 3.51, "hydrostatic_bulk_modulus_GPa": 158}, "structure": {"cell": {"a": 4.46, "b": 6.316, "c": 13.368}, "sites": [["Sc", "2a", 0, 0, 0], ["Sc", "4i", 0, 0, 0.3351], ["Sc", "4j", 0.5, 0, 0.1667], ["Cr", "2d", 0.5, 0, 0.5], ["Ru", "4h", 0, 0.2384, 0.5], ["Ru", "8l", 0, 0.2562, 0.1609]], "relaxed_in": "r²SCAN", "starting_structure": "a calculated one from the Alexandria database"}, "ground_state": {"method": "r²SCAN", "program": "dft", "energy_above_hull_meV_per_atom": 26, "magnetic_order": "ferromagnetic"}, "notes_on_the_results": {"notes": ["With 2% less and more volume (steps of 0.02 in ln V), and the shape and atoms relaxed, in the same magnetic order, the pressure changes by +3.30 and −3.01 GPa, which is a bulk modulus of 158 GPa. Each 1% of volume changes a by 0.34%, b by 0.34% and c by 0.32%.", "The integral of the spin density's size, which is 0.33 μB per atom, changes by −6.94% when squeezed and by +7.11% when stretched, so d ln m/d ln V is 3.51. The net moment changes by −0.056 and +0.060 μB per formula unit."]}, "run_times": {"this_property": ["r²SCAN relaxation in a fixed cell, 6 runs (12 atoms, 480 k-points, spin-polarised): from 25 s (3 steps) to 87 s (4 steps) on 16 vCPUs, summing to 5.4 min."]}}